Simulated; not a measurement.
{"material": "GaN with Mg on 25% of the cation sites and Ti on 25% of the cation sites, stress-free", "series": ["GaN with n Mg on cation sites and n Ti on cation sites, in a cell of 48 formula units, stress-free: the number n changes", "GaN with 12 X on cation sites and 12 Ti on cation sites, in a cell of 48 formula units, stress-free: the element X changes", "GaN with 12 Mg on cation sites and 12 X on cation sites, in a cell of 48 formula units, stress-free: the element X changes"], "method": "Plane-wave PAW DFT in our DFT code, with static nuclei, in a neutral periodic cell of 48 formula units, Ga24Mg12Ti12N48. Structures were searched with the learned potential PET-MAD, which also proposed the steps, and relaxed on r²SCAN+rVV10's forces at the k-point (¼, ¼, ¼). Values in r²SCAN, PBEsol and LDA are each relaxed again in that functional, on its own lattice, and HSE06's are single points on the r²SCAN+rVV10 structures. Energies, gaps and charges are taken on four k-points that include Γ, after a search for lower electronic states, which also tries spin in the main method, and in the others if the gap is narrow. A gap is between the last filled and the first empty level there, a defect's included. The smooth cutoff is centred at 570 eV, or 510 eV in HSE06. The cell's size and c/a are free, and it keeps its hexagonal shape. The cations are in one fixed quasi-random arrangement. Coordinations are Hoppe's effective ones, with their weighted bond lengths. The dopants' and vacancies' sites aren't searched again in the reversed state, so it can differ in energy. Uniform reversal is a climbing elastic band on which the columns of atoms along c are held in step. The atoms are otherwise free. A barrier is its top over the starting state. That top wasn't tested for a second unstable direction, so a lower way may lie beside it. The polarisation is half the charge that a reversal moves along c, by Berry phases. Those phases, and the images' and the reversed state's energies, are at (¼, ¼, ¼). The steepest slope is the field along c at which the band's own path would run downhill throughout. Nothing is relaxed in a field, so it only estimates the intrinsic coercive field. Real films switch by nuclei and moving walls, at lower fields. The free path holds no atoms, and its barrier depends on the cell's size. It was searched with PET-MAD, on which its way between the saddles rests. The other methods have only the saddle that is highest in the main one.", "known_errors": ["The checks against measurements give mean differences, for r²SCAN+rVV10 unless another method is named. Our marks were set beforehand. A value's is in brackets, and changes between compositions or stresses have to be within 50% of their size, with 80% going the right way.", "The polarisation, against the remanent one of AlScN, AlBN, AlYN, AlGdN, GaScN and ZnMgO films: 7% off on 15 values (mark 10%); the changes are 37% off; 6 of 6 go the right way. This met our marks.", "The steepest slope of a uniform reversal's energy against its polarisation, in stress-free cells, against alloy films' coercive fields: 4.0 times as large on 9 values (mark 50%). This missed our marks. In clamped AlScN it's 6 times. Films switch by nuclei and moving walls.", "That slope's relative changes, against those of coercive fields: the changes are 39% off; 12 of 14 go the right way. This met our marks.", "Barriers have no measured values. Other dopants weren't checked, nor the effects of vacancies.", "VASP's r²SCAN+rVV10 differs by 1% on 6 barriers (of 228 meV per formula unit on average).", "In undoped crystals, on 24 barriers (of 409 meV per formula unit on average), the differences from the RPA are 3% for r²SCAN+rVV10, 4% for r²SCAN, 8% for PBEsol, 4% for LDA and 2% for HSE06.", "The free path is searched twice, the second time harder, and the lower sound one is kept. ", "Our DFT code warns that the Berry phases' mesh is coarse, but 2×2×4 k-points changed 7 polarisations by 0.2% at most.", "Another quasi-random arrangement of the dopants changed 12 uniform barriers by 4% on average, and 19 meV per formula unit at most."], "doubts": ["Some of these results are doubtful; see the notes after them."], "starting_state": {"r²SCAN+rVV10": {"a_A": 3.258, "c_A": 5.163, "c_over_a": 1.585, "mean_u": 0.3836, "least_and_most_buckling_of_a_column_A": [0.48, 0.68], "volume_per_cation_site_A3": 23.73, "by_element": {"Ga": {"coordination": 3.9, "bond_A": 1.95, "bader_charge_e": 1.65}, "Mg": {"coordination": 3.9, "bond_A": 2.064, "bader_charge_e": 1.7}, "Ti": {"coordination": 3.9, "bond_A": 1.918, "bader_charge_e": 2.03}, "N": {"coordination": 3.8, "bond_A": 1.962, "bader_charge_e": -1.76}}}, "gap_eV": {"r²SCAN+rVV10": 1.78, "HSE06": 2.65}}, "uniform_reversal": {"by the layered hexagonal structure": {"motion": "Each buckled layer flattens, and buckles the other way.", "barrier_meV_per_formula_unit": {"r²SCAN+rVV10": 143.8, "r²SCAN": 157.5, "PBEsol": 130.4, "LDA": 123.6, "HSE06": 158.0}, "polarisation_uC_per_cm2": {"r²SCAN+rVV10": 119.5, "r²SCAN": 118.6, "PBEsol": 118.8, "LDA": 121.2}, "steepest_slope_as_a_field_there_and_back_MV_per_cm": {"r²SCAN+rVV10": [17.0, 14.9], "r²SCAN": [18.4, 16.6], "PBEsol": [15.8, 13.9], "LDA": [15.2, 13.3]}, "reversed_state's_energy_meV_per_formula_unit": {"r²SCAN+rVV10": 16.2, "r²SCAN": 16.6, "PBEsol": 14.9, "LDA": 14.3}, "r²SCAN+rVV10": {"anions'_mean_travel_against_the_cations_A": 1.179, "effective_charge_of_an_anion_over_that_travel_e": -3.0, "images": {"charge_switched_uC_per_cm2": [0.0, 6.3, 15.8, 29.6, 50.2, 81.8, 125.6, 159.2, 187.6, 207.4, 221.9, 232.1, 239.1], "energy_meV_per_formula_unit": [0.0, 9.3, 32.9, 65.0, 100.4, 131.5, 143.6, 135.4, 109.2, 77.3, 47.2, 24.9, 16.2], "largest_force_left_eV_per_A": 0.05}}, "top": {"r²SCAN+rVV10": {"a_A": 3.42, "c_A": 4.426, "c_over_a": 1.294, "mean_u": 0.5031, "least_and_most_buckling_of_a_column_A": [-0.03, 0.11], "volume_per_cation_site_A3": 22.42, "by_element": {"Ga": {"coordination": 4.2, "bond_A": 1.994, "bader_charge_e": 1.69}, "Mg": {"coordination": 4.7, "bond_A": 2.113, "bader_charge_e": 1.71}, "Ti": {"coordination": 4.3, "bond_A": 1.973, "bader_charge_e": 2.05}, "N": {"coordination": 4.3, "bond_A": 2.012, "bader_charge_e": -1.79}}}, "gap_eV": {"r²SCAN+rVV10": 1.25, "HSE06": 2.06}}}}, "lowest_free_path_found": {"search": "PET-MAD relaxed 10 paths, towards 1 reversed state. The one that was kept, by its r²SCAN+rVV10 top, began as the route by the layered hexagonal structure, taken by single columns. It has 20 high summits in PET-MAD, of which r²SCAN+rVV10 refined 1.", "barrier_meV_per_formula_unit": {"r²SCAN+rVV10": 84.4, "r²SCAN": 79.2, "PBEsol": 78.0, "LDA": 83.2, "HSE06": 75.6}, "r²SCAN+rVV10": {"barrier_eV_per_cell": 4.05, "barrier_over_the_lowest_uniform_one": 0.59, "columns_at_the_top": {"under a fifth of the way": 9, "on their way": 1, "over four fifths of the way": 14}}, "top": {"r²SCAN+rVV10": {"a_A": 3.275, "c_A": 5.227, "c_over_a": 1.596, "mean_u": 0.5216, "least_and_most_buckling_of_a_column_A": [-0.69, 0.71], "volume_per_cation_site_A3": 24.27, "by_element": {"Ga": {"coordination": 3.9, "bond_A": 1.945, "bader_charge_e": 1.66}, "Mg": {"coordination": 3.8, "bond_A": 2.062, "bader_charge_e": 1.7}, "Ti": {"coordination": 3.9, "bond_A": 1.919, "bader_charge_e": 2.03}, "N": {"coordination": 3.8, "bond_A": 1.958, "bader_charge_e": -1.76}}}, "gap_eV": {"r²SCAN+rVV10": 1.84, "HSE06": 2.69}}}, "changes": {"from": "GaN, stress-free", "the barrier to uniform reversal by the layered hexagonal structure, in meV per formula unit": {"r²SCAN+rVV10": -346.4, "r²SCAN": -337.9, "PBEsol": -337.7, "LDA": -363.4, "HSE06": -331.7, "methods_agree_on_the_sign": "yes"}, "the barrier on the lowest free path found, in meV per formula unit": {"r²SCAN+rVV10": -41.8, "r²SCAN": -40.8, "PBEsol": -40.5, "LDA": -43.4, "HSE06": -40.8, "methods_agree_on_the_sign": "yes"}, "the polarisation that reverses by the layered hexagonal structure, in μC/cm²": {"r²SCAN+rVV10": -14.7, "r²SCAN": -14.9, "PBEsol": -14.9, "LDA": -15.4, "methods_agree_on_the_sign": "yes"}}, "r²SCAN+rVV10_structure_at_the_top_by_the_layered_hexagonal_structure": {"cell_A": [[10.261, 0.0, 0.0], [0.0, 11.849, 0.0], [0.0, 0.0, 8.852]], "fractional_positions": {"Ga": "0.9995 0.0033 0.9838; 0.1672 0.2484 0.9798; 0.9941 0.9998 0.4538; 0.1696 0.2490 0.4582; 0.0019 0.1715 0.7178; 0.1609 0.4138 0.7214; 0.9963 0.6671 0.2161; 0.9971 0.4994 0.4625; 0.9956 0.6615 0.7216; 0.3372 0.1627 0.2254; 0.4967 0.4152 0.2169; 0.5002 0.2498 0.4866; 0.4997 0.9214 0.2133; 0.5014 0.9223 0.7270; 0.8372 0.2477 0.9688; 0.6724 0.0001 0.4692; 0.8356 0.2465 0.4721; 0.6705 0.1673 0.7247; 0.8343 0.4156 0.7165; 0.6646 0.4947 0.9594; 0.8306 0.9170 0.2045; 0.6648 0.4984 0.4807; 0.8331 0.7540 0.4711; 0.6774 0.6668 0.7264", "Mg": "0.0025 0.1658 0.2212; 0.1688 0.4148 0.2184; 0.1667 0.9149 0.2203; 0.1635 0.9205 0.7190; 0.3312 0.9999 0.9662; 0.3353 0.9992 0.4737; 0.3311 0.1643 0.7138; 0.5003 0.4192 0.7233; 0.3300 0.5010 0.9681; 0.3345 0.6681 0.7213; 0.6679 0.0023 0.9709; 0.8365 0.7501 0.9676", "Ti": "0.0000 0.4967 0.9758; 0.1636 0.7531 0.9586; 0.1590 0.7508 0.4797; 0.4993 0.2515 0.9550; 0.5042 0.7513 0.9615; 0.3337 0.6656 0.2195; 0.3291 0.4985 0.4854; 0.5085 0.7530 0.4780; 0.6635 0.1692 0.2179; 0.8258 0.4159 0.2237; 0.6695 0.6645 0.2149; 0.8386 0.9237 0.7342", "N": "0.9890 0.9945 0.2230; 0.1772 0.2453 0.2212; 0.9993 0.1671 0.4747; 0.1630 0.4222 0.4658; 0.9892 0.0085 0.7185; 0.1595 0.2557 0.7217; 0.9995 0.1675 0.9688; 0.1544 0.4165 0.9743; 0.9860 0.5016 0.2156; 0.1664 0.7351 0.2238; 0.9931 0.6644 0.4668; 0.1520 0.9042 0.4707; 0.9951 0.4985 0.7265; 0.1567 0.7422 0.7202; 0.0070 0.6604 0.9755; 0.1534 0.9078 0.9714; 0.3411 0.9994 0.2225; 0.5058 0.2508 0.2183; 0.3377 0.1758 0.4695; 0.4988 0.4174 0.4667; 0.3406 0.9924 0.7204; 0.5123 0.2489 0.7301; 0.3381 0.1780 0.9740; 0.5039 0.4159 0.9760; 0.3400 0.5090 0.2239; 0.5066 0.7483 0.2231; 0.3368 0.6714 0.4661; 0.5167 0.9073 0.4700; 0.3232 0.4982 0.7055; 0.5143 0.7486 0.7215; 0.3359 0.6796 0.9792; 0.5061 0.9047 0.9738; 0.6663 0.0005 0.2235; 0.8248 0.2558 0.2240; 0.6682 0.1672 0.4656; 0.8322 0.4159 0.4657; 0.6703 0.0041 0.7206; 0.8316 0.2537 0.7222; 0.6696 0.1740 0.9830; 0.8310 0.4148 0.9806; 0.6641 0.4994 0.2268; 0.8302 0.7497 0.2220; 0.6694 0.6654 0.4622; 0.8318 0.9149 0.4791; 0.6769 0.5052 0.7193; 0.8372 0.7489 0.7208; 0.6643 0.6584 0.9836; 0.8389 0.9195 0.9622"}}, "notes_on_the_results": {"doubts": ["The single point of the wurtzite phase gave no value in VASP.", "The single point of the top of the route by the layered hexagonal structure gave no value in VASP.", "The single point of the free path's top gave no value in VASP."]}, "run_times": ["one route's r²SCAN+rVV10 relaxations and elastic bands in our DFT code, with starts and steps from PET-MAD (96 atoms): 700 s on 8 vCPUs (AMD EPYC).", "a search for paths with PET-MAD, and its r²SCAN+rVV10 saddles in our DFT code, 2 runs (96 atoms): 1,888 to 4,247 s each on 16 vCPUs (AMD EPYC, Intel Xeon).", "r²SCAN+rVV10 single points in our DFT code, with a search for lower electronic states and Bader charges (96 atoms): 1,038 s on 8 vCPUs (AMD EPYC).", "the phases, bands and saddle relaxed again in r²SCAN, in our DFT code, with steps from PET-MAD (96 atoms): 1,156 s on 8 vCPUs (Intel Xeon).", "r²SCAN single points in our DFT code, with a search for lower electronic states (96 atoms): 475 s on 8 vCPUs (AMD EPYC).", "the phases, bands and saddle relaxed again in PBEsol, in our DFT code, with steps from PET-MAD (96 atoms): 844 s on 8 vCPUs (Intel Xeon).", "PBEsol single points in our DFT code, with a search for lower electronic states (96 atoms): 335 s on 8 vCPUs (Intel Xeon).", "the phases, bands and saddle relaxed again in LDA, in our DFT code, with steps from PET-MAD (96 atoms): 556 s on 8 vCPUs (Intel Xeon).", "LDA single points in our DFT code, with a search for lower electronic states (96 atoms): 329 s on 8 vCPUs (Intel Xeon).", "HSE06 single points in our DFT code, with a search for lower electronic states (96 atoms): 3,514 s on 16 vCPUs (Intel Xeon).", "r²SCAN+rVV10 single points in our DFT code, with a search for lower electronic states and Berry phases (96 atoms): 244 s on 16 vCPUs (AMD EPYC).", "r²SCAN single points in our DFT code, with a search for lower electronic states and Berry phases (96 atoms): 629 s on 8 vCPUs (AMD EPYC).", "PBEsol single points in our DFT code, with a search for lower electronic states and Berry phases (96 atoms): 175 s on 8 vCPUs (AMD EPYC).", "LDA single points in our DFT code, with a search for lower electronic states and Berry phases (96 atoms): 168 s on 8 vCPUs (AMD EPYC)."]}